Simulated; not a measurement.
{"material": "amorphous Zr₇₆Ga₁₇Nb₇ oxide", "family": "optical oxide films and glasses", "design": {"base": "Zr", "second": "Ga", "second_percent": 17, "third": "Nb", "third_percent": 7, "fourth": null, "fourth_percent": 0}, "nominal_atomic_percent": {"Ga": 5.76, "Nb": 2.37, "O": 66.1, "Zr": 25.76}, "method": "One cell of this glass, which learned potentials quenched from the melt and DFT then relaxed. One cell's values scatter about the glass's. Springs kept the hot anions from pairing. So fast a quench leaves more disorder than a real glass has, and the composition may really crystallise or unmix. VASP then calculated the cells in r²SCAN+rVV10 at one k-point, without spin. A cell counts as relaxed if no force is over 0.15 eV/Å. A learned potential proposes how the ions follow a strain or a field, and directions in which it slides are pinned. That can leave one cell's modulus a fifth too high. The moduli are Voigt's averages, an upper bound. Neighbours are counted within 1.32 times the cation's usual distance to its three nearest anions, and their means are over the cations. The mean bond length averages each kind of bond's median. The formation energy is from the elements' crystals and molecules, whose runs had their own cutoff and k-meshes, with no correction. The electrons' responses are plain r²SCAN's. The spectrum is of independent electrons on a finer mesh, with the empty bands raised by HSE06's shift. Tauc's line is fitted where α is 30,000 to 200,000 per cm, and no gap is given where it ends well below the cells' lowest transitions. The index is at 633 nm, from ε∞ in a finite field, with that spectrum's dispersion.", "check_against_measurements": {"summary": "Against measurements on dense films and bulk glasses of oxides and oxynitrides, this method's mean error, and its root-mean-square error in a change, were: density 1% low and 5% (45 cases); Young's modulus 18% low and 21% (29 cases); index 1% high and 3% (34 cases); dielectric constant κ 3% low and 37% (76 cases); Tauc gap 13% low and 23% (31 cases, and 1 with no value). Over amorphous materials of all sorts, they were 1% high and 2% for 50 bond lengths, and 1% high and 13% for 53 coordination numbers. No formation energy or thermal conductivity was compared.", "properties": {"density": {"bar": "met", "least_change_taken_as_resolved": "12%"}, "Young's modulus": {"bar": "missed, with an error in a change of 21% (23% among films), against a bar of 11% and 64% for predicting no change", "least_change_taken_as_resolved": "26%"}, "refractive index": {"bar": "missed, with an error in a change of 4.1% among films, against a bar of 3.5% and 19% for predicting no change", "least_change_taken_as_resolved": "7%"}, "dielectric constant κ": {"bar": "missed, with an error in a change of 37% (45% among films), against a bar of 15% and 90% for predicting no change", "least_change_taken_as_resolved": "57%"}, "Tauc gap": {"bar": "missed, with an error in a change of 23%, against a bar of 9% and 39% for predicting no change", "least_change_taken_as_resolved": "26%"}, "mean bond length": {"bar": "missed, with an error in a change of 2.7% among films, against a bar of 2% and 22% for predicting no change", "least_change_taken_as_resolved": "4%"}, "mean coordination number": {"bar": "missed, with an error in a change of 13% (15% among films), against a bar of 10% and 69% for predicting no change", "least_change_taken_as_resolved": "17%"}}}, "known_limit": "In the comparison with measurements, five of nine films with much La or Zr had a calculated κ of 1.6 to 1.8 times the measured one, though two of LaLuO₃ had a third too little. So a rise in κ that comes from adding either may not be real.", "atoms_in_the_cell": {"Ga": 6, "Nb": 2, "O": 66, "Zr": 26}, "density_g_per_cm3": 5.429, "youngs_modulus_gpa": 128.052, "mean_coordination": 6.147, "mean_bond_length_angstrom": 2.087, "formation_energy_ev_per_atom": -3.357, "static_dielectric_constant": 20.83, "refractive_index": 2.16, "tauc_gap_ev": 4.938, "bulk_modulus_gpa": 115.662, "shear_modulus_gpa": 48.671, "electronic_dielectric_constant": 4.505, "hse06_gap_between_levels_at_gamma_ev": 4.974, "failures": [], "structure_from_the_learned_potential": {"cubic_cell_side_angstrom": 10.723, "positions_angstrom": {"Ga": [[3.491, 4.374, 9.95], [1.136, 1.286, 9.534], [10.172, 6.528, 10.497], [7.656, 4.449, 7.88], [8.976, 5.445, 3.644], [3.743, 6.241, 7.986]], "Nb": [[8.263, 4.097, 0.569], [5.689, 9.018, 6.68]], "O": [[1.772, 2.726, 5.77], [5.418, 3.687, 4.9], [6.944, 10.641, 1.87], [5.092, 0.612, 10.533], [7.075, 1.836, 4.094], [0.037, 4.866, 9.978], [1.984, 9.2, 10.393], [5.119, 7.806, 5.243], [2.994, 4.424, 4.177], [8.413, 6.081, 10.71], [4.761, 7.863, 7.91], [4.602, 8.803, 10.443], [2.018, 7.525, 4.842], [1.15, 2.672, 2.835], [6.534, 4.843, 0.886], [4.071, 1.95, 6.933], [2.2, 7.388, 8.024], [0.023, 7.599, 1.146], [4.9, 1.712, 2.606], [5.16, 5.61, 3.092], [7.464, 2.619, 1.582], [10.268, 0.261, 9.378], [5.207, 10.362, 5.447], [4.595, 5.859, 9.664], [2.943, 0.459, 4.459], [9.881, 8.732, 3.513], [4.622, 9.425, 2.929], [10.052, 8.031, 9.374], [0.6, 0.109, 5.315], [10.471, 6.235, 4.476], [10.057, 8.598, 6.523], [0.194, 0.257, 1.38], [9.575, 4.805, 1.892], [7.444, 4.425, 3.729], [6.653, 8.02, 1.148], [2.78, 0.361, 1.609], [9.767, 2.555, 0.617], [7.573, 9.785, 4.187], [9.685, 0.78, 3.519], [5.105, 10.298, 8.112], [8.106, 3.498, 9.505], [9.68, 3.674, 4.554], [9.255, 3.579, 7.249], [7.268, 8.419, 9.374], [7.716, 6.906, 3.744], [1.804, 9.312, 3.056], [2.846, 7.316, 2.076], [1.318, 5.183, 6.27], [4.557, 5.498, 6.51], [7.398, 0.7, 9.3], [0.332, 2.381, 8.31], [2.649, 4.528, 8.274], [6.854, 2.692, 7.421], [7.248, 6.136, 8.434], [10.061, 6.15, 7.591], [4.507, 2.869, 9.684], [8.771, 0.987, 6.44], [8.767, 9.723, 0.804], [1.914, 2.396, 0.03], [7.454, 5.051, 6.094], [2.31, 4.946, 0.51], [2.961, 9.514, 6.565], [4.231, 3.76, 1.471], [1.182, 5.314, 2.674], [2.362, 0.367, 8.496], [7.527, 8.858, 6.689]], "Zr": [[5.889, 0.285, 3.629], [3.865, 1.822, 0.818], [3.265, 9.192, 8.729], [2.279, 0.824, 6.384], [6.435, 6.671, 10.353], [8.638, 7.65, 7.975], [3.278, 5.363, 2.357], [0.831, 7.204, 6.47], [5.481, 1.563, 8.512], [0.687, 3.802, 1.146], [7.911, 3.086, 5.4], [8.947, 1.708, 8.318], [6.025, 5.859, 4.88], [3.346, 9.136, 1.326], [8.91, 0.982, 1.723], [6.583, 9.88, 10.622], [7.982, 8.589, 2.648], [9.378, 10.133, 5.236], [0.434, 4.38, 7.973], [1.151, 0.607, 3.222], [3.366, 9.111, 4.569], [5.912, 3.519, 2.737], [0.901, 4.201, 4.461], [0.774, 7.471, 3.074], [3.691, 3.745, 5.991], [10.662, 9.492, 0.013]]}}, "structure_relaxed_by_dft": {"cubic_cell_side_angstrom": 10.724, "positions_angstrom": {"Ga": [[3.471, 4.371, 9.972], [1.136, 1.288, 9.562], [10.191, 6.531, 10.476], [7.657, 4.448, 7.875], [8.981, 5.447, 3.655], [3.733, 6.228, 7.984]], "Nb": [[8.282, 4.114, 0.547], [5.664, 9.015, 6.679]], "O": [[1.79, 2.732, 5.772], [5.439, 3.673, 4.883], [6.949, 10.654, 1.864], [5.072, 0.598, 10.527], [7.107, 1.836, 4.062], [0.02, 4.841, 9.982], [1.985, 9.187, 10.407], [5.093, 7.8, 5.241], [3.004, 4.43, 4.185], [8.422, 6.08, 10.688], [4.752, 7.848, 7.915], [4.613, 8.781, 10.452], [1.997, 7.554, 4.862], [1.158, 2.676, 2.842], [6.539, 4.859, 0.87], [4.072, 1.933, 6.941], [2.189, 7.395, 8.023], [0.016, 7.591, 1.154], [4.906, 1.724, 2.596], [5.169, 5.604, 3.087], [7.464, 2.636, 1.555], [10.263, 0.254, 9.384], [5.218, 10.372, 5.445], [4.584, 5.856, 9.676], [2.939, 0.462, 4.463], [9.889, 8.737, 3.501], [4.627, 9.438, 2.931], [10.061, 8.043, 9.365], [0.601, 0.11, 5.324], [10.47, 6.246, 4.487], [10.04, 8.597, 6.532], [0.196, 0.286, 1.351], [9.58, 4.806, 1.897], [7.454, 4.425, 3.728], [6.663, 8.022, 1.146], [2.772, 0.367, 1.61], [9.774, 2.574, 0.608], [7.571, 9.78, 4.189], [9.694, 0.775, 3.508], [5.125, 10.285, 8.124], [8.118, 3.483, 9.492], [9.689, 3.668, 4.559], [9.262, 3.564, 7.242], [7.28, 8.421, 9.373], [7.713, 6.912, 3.747], [1.807, 9.315, 3.045], [2.863, 7.324, 2.112], [1.301, 5.185, 6.275], [4.576, 5.476, 6.518], [7.398, 0.705, 9.316], [0.34, 2.364, 8.308], [2.63, 4.537, 8.287], [6.84, 2.695, 7.413], [7.217, 6.131, 8.433], [10.047, 6.137, 7.611], [4.499, 2.871, 9.682], [8.762, 0.969, 6.447], [8.769, 9.724, 0.811], [1.926, 2.431, 0.034], [7.469, 5.055, 6.085], [2.292, 4.995, 0.516], [3.002, 9.529, 6.579], [4.22, 3.773, 1.45], [1.187, 5.319, 2.687], [2.362, 0.36, 8.515], [7.496, 8.806, 6.673]], "Zr": [[5.898, 0.297, 3.631], [3.871, 1.823, 0.821], [3.266, 9.183, 8.737], [2.269, 0.826, 6.396], [6.415, 6.672, 10.346], [8.62, 7.645, 7.976], [3.285, 5.368, 2.365], [0.808, 7.196, 6.478], [5.474, 1.565, 8.517], [0.693, 3.822, 1.159], [7.916, 3.076, 5.398], [8.952, 1.696, 8.326], [6.033, 5.873, 4.876], [3.344, 9.139, 1.331], [8.9, 1.001, 1.719], [6.587, 9.882, 10.621], [7.981, 8.595, 2.641], [9.38, 10.131, 5.233], [0.43, 4.365, 7.975], [1.154, 0.61, 3.209], [3.367, 9.119, 4.569], [5.929, 3.53, 2.716], [0.908, 4.19, 4.471], [0.775, 7.473, 3.086], [3.721, 3.728, 5.976], [10.662, 9.484, 0.022]]}}, "run_times": ["melt and quench on the learned potential PET-MAD-S 1.6 (with VASP's single points, to correct its pressure), 6 runs (98 to 100 atoms): 3,429 to 5,875 s each on 4 vCPUs (AMD EPYC, Intel Xeon).", "r²SCAN+rVV10 relaxation in VASP, 6 runs (98 to 100 atoms): 515 to 1,462 s each on 16 vCPUs (AMD EPYC, Intel Xeon).", "r²SCAN response to a field in VASP, 4 runs (98 to 100 atoms): 1,174 to 1,523 s each on 16 vCPUs (AMD EPYC, Intel Xeon).", "r²SCAN+rVV10 force constants in VASP, 4 runs (98 to 100 atoms): 688 to 1,288 s each on 16 vCPUs (AMD EPYC, Intel Xeon).", "r²SCAN+rVV10 elastic constants in VASP, 6 runs (98 to 100 atoms): 1,266 to 1,871 s each on 16 vCPUs (AMD EPYC, Intel Xeon).", "HSE06 levels in VASP, 4 runs (98 to 100 atoms): 197 to 237 s each on 16 vCPUs (AMD EPYC, Intel Xeon).", "r²SCAN optical spectrum in VASP, 4 runs (98 to 100 atoms): 651 to 1,067 s each on 16 vCPUs (AMD EPYC, Intel Xeon)."]}